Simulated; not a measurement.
{"formula": "K3Ce(PO4)2", "space_group": "P2_1/m", "property": "infrared spectrum", "method": {"name": "r²SCAN+U (U = 1 eV on Ce), from the harmonic vibrations at Γ and the Born charges, with those charges from Berry phases, and with the electronic permittivity in HSE06", "program": "dft", "known_error": "In our tests of r²SCAN on 200 measured infrared and Raman lines of 41 crystals, half of the frequencies were within 1.6% and nine in ten within 7%, soft ones worst, but no intensity was compared with a measurement; none of those tests was on a magnet."}, "notes": ["In our tests HSE06's electronic permittivity was 5% below the measured one in MnO, and 7 to 25% below PBEsol+U's in four oxides.", "By symmetry, the optical modes are 26Ag + 16Bg, seen in Raman spectra alone; and 15Au + 24Bu, seen in infrared spectra alone.", "Only a few kinds of bond are examined in naming a mode's motion, so it may also stretch others.", "The lines are at their harmonic, transverse frequencies, and a negative one is imaginary. Stability away from Γ wasn't calculated. Intensities are areas, averaged over directions and for a mole of the formula as it's written. A relative one has the largest as 100, and is null where symmetry forbids the line. Brackets give the direction of the field that is absorbed. Only the main shares of the kinetic energy are given.", "The remaining notes are on the crystal's structure and ground state.", "In our tests on UO₂, CeO₂ and CeF₃, the gap in r²SCAN+U was about 1 to 3 eV too narrow (against the measured gaps in Chen and Kaltsoyannis, J. Phys. Chem. C 126, 11426, 2022; Lukens et al., Chemical Science, 2023; and Itoh et al., Journal of Luminescence, 2009).", "r²SCAN+U can choose the wrong magnetic order, or give one to a crystal that really has none."], "caution": "Some of these results are doubtful; see the notes after them.", "structure": {"cell": {"a": 7.457, "b": 5.662, "c": 9.615, "beta": 90.85}, "sites": [["K", "2e", 0.0089, 0.25, 0.1907], ["K", "2e", 0.3, 0.25, 0.9165], ["K", "2e", 0.8615, 0.25, 0.5939], ["Ce", "2e", 0.5086, 0.25, 0.2912], ["P", "2e", 0.3006, 0.25, 0.5743], ["P", "2e", 0.7382, 0.25, 0.9145], ["O", "2e", 0.2148, 0.25, 0.4268], ["O", "2e", 0.5059, 0.25, 0.5572], ["O", "2e", 0.6809, 0.25, 0.0687], ["O", "2e", 0.9415, 0.25, 0.901], ["O", "4f", 0.2423, 0.0271, 0.6546], ["O", "4f", 0.3414, 0.5275, 0.1578]], "relaxed_in": "r²SCAN+U (U = 1 eV on Ce)", "starting_structure": "a measured one from the Crystallography Open Database"}, "values": {"infrared_active_lines": 39, "strongest_line_cm-1": null, "as_calculated_for_the_unstable_structure": {"strongest_line_cm-1": 1000, "its_intensity_km_per_mol": 2089, "total_intensity_km_per_mol": 8550, "highest_polar_longitudinal_frequency_cm-1": 1128, "lines": [{"frequency_cm-1": -46, "symmetry": "Au (∥ b)", "relative_intensity": 3, "raman_active": false, "kinetic_energy": "O 73%"}, {"frequency_cm-1": 69, "symmetry": "Ag", "relative_intensity": null, "raman_active": true, "kinetic_energy": "O 42%, Ce 30%, K 22%"}, {"frequency_cm-1": 77, "symmetry": "Bg", "relative_intensity": null, "raman_active": true, "kinetic_energy": "Ce 75%, O 17%"}, {"frequency_cm-1": 85, "symmetry": "Bg", "relative_intensity": null, "raman_active": true, "kinetic_energy": "K 53%, O 44%"}, {"frequency_cm-1": 96, "symmetry": "Au (∥ b)", "relative_intensity": 3, "raman_active": false, "kinetic_energy": "K 79%"}, {"frequency_cm-1": 97, "symmetry": "Bg", "relative_intensity": null, "raman_active": true, "kinetic_energy": "K 60%, O 34%"}, {"frequency_cm-1": 97, "symmetry": "Bu (⊥ b)", "relative_intensity": 0, "raman_active": false, "kinetic_energy": "K 66%, O 19%"}, {"frequency_cm-1": 101, "symmetry": "Au (∥ b)", "relative_intensity": 0, "raman_active": false, "kinetic_energy": "O 93%", "motion": "turns PO₄ groups"}, {"frequency_cm-1": 106, "symmetry": "Ag", "relative_intensity": null, "raman_active": true, "kinetic_energy": "K 59%, Ce 28%"}, {"frequency_cm-1": 110, "symmetry": "Ag", "relative_intensity": null, "raman_active": true, "kinetic_energy": "K 92%"}, {"frequency_cm-1": 114, "symmetry": "Au (∥ b)", "relative_intensity": 2, "raman_active": false, "kinetic_energy": "K 79%, O 16%"}, {"frequency_cm-1": 114, "symmetry": "Bu (⊥ b)", "relative_intensity": 0, "raman_active": false, "kinetic_energy": "K 77%, Ce 19%"}, {"frequency_cm-1": 120, "symmetry": "Ag", "relative_intensity": null, "raman_active": true, "kinetic_energy": "K 51%, O 22%, Ce 15%"}, {"frequency_cm-1": 120, "symmetry": "Bg", "relative_intensity": null, "raman_active": true, "kinetic_energy": "K 70%, O 25%"}, {"frequency_cm-1": 126, "symmetry": "Bu (⊥ b)", "relative_intensity": 0, "raman_active": false, "kinetic_energy": "K 83%"}, {"frequency_cm-1": 130, "symmetry": "Ag", "relative_intensity": null, "raman_active": true, "kinetic_energy": "K 53%, Ce 38%"}, {"frequency_cm-1": 134, "symmetry": "Ag", "relative_intensity": null, "raman_active": true, "kinetic_energy": "K 85%"}, {"frequency_cm-1": 139, "symmetry": "Bu (⊥ b)", "relative_intensity": 3, "raman_active": false, "kinetic_energy": "K 78%"}, {"frequency_cm-1": 141, "symmetry": "Bg", "relative_intensity": null, "raman_active": true, "kinetic_energy": "O 63%, K 33%", "motion": "turns PO₄ groups"}, {"frequency_cm-1": 144, "symmetry": "Au (∥ b)", "relative_intensity": 0, "raman_active": false, "kinetic_energy": "K 51%, O 25%, Ce 16%"}, {"frequency_cm-1": 148, "symmetry": "Ag", "relative_intensity": null, "raman_active": true, "kinetic_energy": "O 46%, K 40%"}, {"frequency_cm-1": 150, "symmetry": "Bu (⊥ b)", "relative_intensity": 6, "raman_active": false, "kinetic_energy": "K 39%, O 33%, Ce 17%"}, {"frequency_cm-1": 154, "symmetry": "Bg", "relative_intensity": null, "raman_active": true, "kinetic_energy": "O 83%", "motion": "turns PO₄ groups"}, {"frequency_cm-1": 157, "symmetry": "Ag", "relative_intensity": null, "raman_active": true, "kinetic_energy": "K 55%, O 33%"}, {"frequency_cm-1": 161, "symmetry": "Bg", "relative_intensity": null, "raman_active": true, "kinetic_energy": "O 60%, K 33%"}, {"frequency_cm-1": 165, "symmetry": "Bu (⊥ b)", "relative_intensity": 5, "raman_active": false, "kinetic_energy": "K 65%, O 32%"}, {"frequency_cm-1": 167, "symmetry": "Au (∥ b)", "relative_intensity": 2, "raman_active": false, "kinetic_energy": "O 85%", "motion": "turns PO₄ groups"}, {"frequency_cm-1": 170, "symmetry": "Ag", "relative_intensity": null, "raman_active": true, "kinetic_energy": "O 62%, K 22%, P 16%"}, {"frequency_cm-1": 171, "symmetry": "Au (∥ b)", "relative_intensity": 6, "raman_active": false, "kinetic_energy": "O 52%, K 41%"}, {"frequency_cm-1": 173, "symmetry": "Bu (⊥ b)", "relative_intensity": 12, "raman_active": false, "kinetic_energy": "O 64%, K 27%"}, {"frequency_cm-1": 175, "symmetry": "Ag", "relative_intensity": null, "raman_active": true, "kinetic_energy": "K 58%, O 28%"}, {"frequency_cm-1": 176, "symmetry": "Bg", "relative_intensity": null, "raman_active": true, "kinetic_energy": "O 69%, P 17%", "motion": "shifts PO₄ groups"}, {"frequency_cm-1": 178, "symmetry": "Bu (⊥ b)", "relative_intensity": 3, "raman_active": false, "kinetic_energy": "K 53%, O 28%"}, {"frequency_cm-1": 188, "symmetry": "Ag", "relative_intensity": null, "raman_active": true, "kinetic_energy": "O 70%"}, {"frequency_cm-1": 193, "symmetry": "Bu (⊥ b)", "relative_intensity": 3, "raman_active": false, "kinetic_energy": "O 63%", "motion": "stretches Ce–O"}, {"frequency_cm-1": 197, "symmetry": "Ag", "relative_intensity": null, "raman_active": true, "kinetic_energy": "O 46%, K 30%, P 18%", "motion": "shifts PO₄ groups"}, {"frequency_cm-1": 198, "symmetry": "Bg", "relative_intensity": null, "raman_active": true, "kinetic_energy": "O 58%, K 23%"}, {"frequency_cm-1": 201, "symmetry": "Bu (⊥ b)", "relative_intensity": 18, "raman_active": false, "kinetic_energy": "O 50%, K 24%"}, {"frequency_cm-1": 204, "symmetry": "Au (∥ b)", "relative_intensity": 15, "raman_active": false, "kinetic_energy": "O 78%", "motion": "turns PO₄ groups"}, {"frequency_cm-1": 208, "symmetry": "Bu (⊥ b)", "relative_intensity": 4, "raman_active": false, "kinetic_energy": "O 42%, Ce 36%"}, {"frequency_cm-1": 213, "symmetry": "Au (∥ b)", "relative_intensity": 2, "raman_active": false, "kinetic_energy": "O 84%", "motion": "turns PO₄ groups"}, {"frequency_cm-1": 218, "symmetry": "Ag", "relative_intensity": null, "raman_active": true, "kinetic_energy": "O 61%, P 25%", "motion": "shifts PO₄ groups"}, {"frequency_cm-1": 221, "symmetry": "Bg", "relative_intensity": null, "raman_active": true, "kinetic_energy": "O 89%", "motion": "turns PO₄ groups"}, {"frequency_cm-1": 229, "symmetry": "Ag", "relative_intensity": null, "raman_active": true, "kinetic_energy": "O 40%, Ce 35%"}, {"frequency_cm-1": 232, "symmetry": "Bu (⊥ b)", "relative_intensity": 4, "raman_active": false, "kinetic_energy": "O 62%, P 29%", "motion": "shifts PO₄ groups"}, {"frequency_cm-1": 387, "symmetry": "Au (∥ b)", "relative_intensity": 0, "raman_active": false, "kinetic_energy": "O 100%", "motion": "bends PO₄ groups"}, {"frequency_cm-1": 399, "symmetry": "Au (∥ b)", "relative_intensity": 1, "raman_active": false, "kinetic_energy": "O 100%", "motion": "bends PO₄ groups"}, {"frequency_cm-1": 402, "symmetry": "Bu (⊥ b)", "relative_intensity": 0, "raman_active": false, "kinetic_energy": "O 99%", "motion": "bends PO₄ groups"}, {"frequency_cm-1": 403, "symmetry": "Ag", "relative_intensity": null, "raman_active": true, "kinetic_energy": "O 99%", "motion": "bends PO₄ groups"}, {"frequency_cm-1": 407, "symmetry": "Bg", "relative_intensity": null, "raman_active": true, "kinetic_energy": "O 100%", "motion": "bends PO₄ groups"}, {"frequency_cm-1": 415, "symmetry": "Bg", "relative_intensity": null, "raman_active": true, "kinetic_energy": "O 100%", "motion": "bends PO₄ groups"}, {"frequency_cm-1": 431, "symmetry": "Ag", "relative_intensity": null, "raman_active": true, "kinetic_energy": "O 99%", "motion": "bends PO₄ groups"}, {"frequency_cm-1": 447, "symmetry": "Bu (⊥ b)", "relative_intensity": 0, "raman_active": false, "kinetic_energy": "O 98%", "motion": "bends PO₄ groups"}, {"frequency_cm-1": 536, "symmetry": "Au (∥ b)", "relative_intensity": 5, "raman_active": false, "kinetic_energy": "O 73%, P 27%", "motion": "bends PO₄ groups"}, {"frequency_cm-1": 539, "symmetry": "Bu (⊥ b)", "relative_intensity": 5, "raman_active": false, "kinetic_energy": "O 73%, P 26%", "motion": "bends PO₄ groups"}, {"frequency_cm-1": 551, "symmetry": "Bg", "relative_intensity": null, "raman_active": true, "kinetic_energy": "O 76%, P 23%", "motion": "bends PO₄ groups"}, {"frequency_cm-1": 552, "symmetry": "Ag", "relative_intensity": null, "raman_active": true, "kinetic_energy": "O 76%, P 23%", "motion": "bends PO₄ groups"}, {"frequency_cm-1": 560, "symmetry": "Bu (⊥ b)", "relative_intensity": 10, "raman_active": false, "kinetic_energy": "O 70%, P 30%", "motion": "bends PO₄ groups"}, {"frequency_cm-1": 561, "symmetry": "Ag", "relative_intensity": null, "raman_active": true, "kinetic_energy": "O 74%, P 25%", "motion": "bends PO₄ groups"}, {"frequency_cm-1": 567, "symmetry": "Ag", "relative_intensity": null, "raman_active": true, "kinetic_energy": "O 76%, P 23%", "motion": "bends PO₄ groups"}, {"frequency_cm-1": 572, "symmetry": "Bu (⊥ b)", "relative_intensity": 2, "raman_active": false, "kinetic_energy": "O 81%, P 19%", "motion": "bends PO₄ groups"}, {"frequency_cm-1": 573, "symmetry": "Au (∥ b)", "relative_intensity": 2, "raman_active": false, "kinetic_energy": "O 68%, P 32%", "motion": "bends PO₄ groups"}, {"frequency_cm-1": 579, "symmetry": "Bg", "relative_intensity": null, "raman_active": true, "kinetic_energy": "O 70%, P 29%", "motion": "bends PO₄ groups"}, {"frequency_cm-1": 583, "symmetry": "Bu (⊥ b)", "relative_intensity": 9, "raman_active": false, "kinetic_energy": "O 77%, P 22%", "motion": "bends PO₄ groups"}, {"frequency_cm-1": 600, "symmetry": "Ag", "relative_intensity": null, "raman_active": true, "kinetic_energy": "O 82%, P 18%", "motion": "bends PO₄ groups"}, {"frequency_cm-1": 929, "symmetry": "Bu (⊥ b)", "relative_intensity": 0, "raman_active": false, "kinetic_energy": "O 99%", "motion": "stretches P–O symmetrically"}, {"frequency_cm-1": 930, "symmetry": "Ag", "relative_intensity": null, "raman_active": true, "kinetic_energy": "O 100%", "motion": "stretches P–O symmetrically"}, {"frequency_cm-1": 953, "symmetry": "Bu (⊥ b)", "relative_intensity": 4, "raman_active": false, "kinetic_energy": "O 98%", "motion": "stretches P–O symmetrically"}, {"frequency_cm-1": 958, "symmetry": "Au (∥ b)", "relative_intensity": 66, "raman_active": false, "kinetic_energy": "O 58%, P 42%", "motion": "stretches P–O antisymmetrically"}, {"frequency_cm-1": 959, "symmetry": "Bg", "relative_intensity": null, "raman_active": true, "kinetic_energy": "O 57%, P 43%", "motion": "stretches P–O antisymmetrically"}, {"frequency_cm-1": 961, "symmetry": "Ag", "relative_intensity": null, "raman_active": true, "kinetic_energy": "O 90%", "motion": "stretches P–O"}, {"frequency_cm-1": 976, "symmetry": "Ag", "relative_intensity": null, "raman_active": true, "kinetic_energy": "O 66%, P 34%", "motion": "stretches P–O antisymmetrically"}, {"frequency_cm-1": 1000, "symmetry": "Bu (⊥ b)", "relative_intensity": 100, "raman_active": false, "kinetic_energy": "O 57%, P 43%", "motion": "stretches P–O antisymmetrically"}, {"frequency_cm-1": 1005, "symmetry": "Au (∥ b)", "relative_intensity": 45, "raman_active": false, "kinetic_energy": "O 55%, P 45%", "motion": "stretches P–O antisymmetrically"}, {"frequency_cm-1": 1005, "symmetry": "Bg", "relative_intensity": null, "raman_active": true, "kinetic_energy": "O 55%, P 45%", "motion": "stretches P–O antisymmetrically"}, {"frequency_cm-1": 1022, "symmetry": "Ag", "relative_intensity": null, "raman_active": true, "kinetic_energy": "O 56%, P 44%", "motion": "stretches P–O antisymmetrically"}, {"frequency_cm-1": 1030, "symmetry": "Bu (⊥ b)", "relative_intensity": 31, "raman_active": false, "kinetic_energy": "O 58%, P 42%", "motion": "stretches P–O antisymmetrically"}, {"frequency_cm-1": 1042, "symmetry": "Ag", "relative_intensity": null, "raman_active": true, "kinetic_energy": "O 55%, P 45%", "motion": "stretches P–O antisymmetrically"}, {"frequency_cm-1": 1076, "symmetry": "Bu (⊥ b)", "relative_intensity": 33, "raman_active": false, "kinetic_energy": "O 58%, P 42%", "motion": "stretches P–O antisymmetrically"}, {"frequency_cm-1": 1095, "symmetry": "Bu (⊥ b)", "relative_intensity": 0, "raman_active": false, "kinetic_energy": "O 57%, P 43%", "motion": "stretches P–O antisymmetrically"}, {"frequency_cm-1": 1104, "symmetry": "Ag", "relative_intensity": null, "raman_active": true, "kinetic_energy": "O 56%, P 44%", "motion": "stretches P–O antisymmetrically"}]}}, "ground_state": {"method": "r²SCAN+U", "program": "dft", "energy_above_hull_meV_per_atom": 0, "magnetic_order": "ferromagnetic", "kind_of_order_is_decided_in_this_method": false}, "notes_on_the_results": {"notes": ["No line or strength counts as a value, since the structure is unstable.", "The Born charges, as means over directions and each element's atoms, are 1.22 for K, 4.09 for Ce, 3.39 for P and −1.82 for O. A line's dipole needn't follow from the mean Born charges, since their principal values run from 2.46 to 3.81 for P and from −3.47 to −1.19 for O.", "An imaginary frequency means that in r²SCAN+U the crystal would distort along that vibration. Moving the atoms along the vibration at 46i cm⁻¹ would lower the space group to P2_1.", "The remaining notes are on the crystal's structure and ground state.", "The magnetic order is undecided, since the lowest states are too close to rank with confidence."]}, "run_times": {"this_property": ["r²SCAN+U finite-difference Γ-point phonons with their ground state (28 atoms, 48 k-points, spin-polarised): 68 min on 16 vCPUs (AMD EPYC).", "r²SCAN+U single point with Berry-phase polarisation, 53 runs (28 atoms, 60 k-points, spin-polarised): 54 s to 5.8 min each on 16 vCPUs, summing to 2.6 h.", "HSE06 single point (28 atoms, 12 k-points, spin-polarised): 2.8 min on 16 vCPUs (AMD EPYC).", "HSE06 DFPT permittivity and Born charges with their ground state (28 atoms, 12 k-points, spin-polarised): 33 min on 32 vCPUs (AMD EPYC).", "Together these used 78 vCPU-hours."]}}